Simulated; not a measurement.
{"step": "Mo((CH3)3CN)2(N(CH3)2)2* → Mo((CH3)3CN)2(CH3NCH2)(N(CH3)2)* + H*", "covered_by": "H*, 16 in the cell, or 9.1 a nm²", "face": "Mo(110)", "about": "Part of a network of reactions for the thermal atomic layer deposition of Mo on itself. The slab was cut from the crystal at rev-vdW-DF2's lattice (a = 3.149 Å), and is 6.7 Å thick, with its lowest 50% of atoms held. In rev-vdW-DF2's tests of this slab with Cl, CO and an adatom, a finer k-mesh than the energies' moved an energy of adsorption by up to 0.03 eV (1.5%), a wider cell (where the site was the same) by 0.02 eV (0.8%), and more held layers by 0.02 eV (0.9%), where the percentages are of those energies' mean size. ", "method": "Plane-wave PAW DFT in our DFT code. rev-vdW-DF2 made the structures and vibrations, from starts that learned potentials proposed, and r²SCAN+rVV10, optB88-vdW and RPBE are single points on those structures. optB88-vdW is close kin to rev-vdW-DF2, so their agreement shows little. RPBE has no dispersion, so it binds large fragments too weakly, to the slab and to each other. A star marks what is adsorbed. Energies are electronic, with no zero-point energy unless they say so. PET-MAD ran with D3 dispersion. The slab is Mo100, with its lowest 50 atoms held, in a cell of 1.75 nm² by 25 Å, with a dipole correction. Its k-mesh is 2×2 shifted for structures and 3×3 for energies, which are extrapolated from a Gaussian smearing of 0.2 eV. Each energy had a search for lower electronic states. rev-vdW-DF2's also tested for a magnet, and the other methods have spin only where it found one. In a bond or a structure the slab's atoms are marked (s) and the layer's (l), and z is from the slab's highest atom under the layer alone. Atoms count as bonded within 1.22 times the sum of their covalent radii plus 0.1 Å, and hollows of different stacking aren't told apart. Wavenumbers are with the slab held still, so by the reduced mass the stretch of a bond to one of its atoms is too low, by up to about half where that atom is much the lighter. The layer is held still too, so the stretch of a heavy atom's bond to one of its light atoms can be several times too low. The layer's copies are spectators, and whatever the equation names is added to them. Every structure has that same count, which stay whole on the slab but are arranged anew, and its energy is taken against the layer alone, as its own search arranged it, which needn't be the lowest way. What is added can squeeze the spectators into the rest of a small cell, which can cost more than on a wide face at this coverage. Only a metal atom that is added, bare or in a complex, may bond to spectators, and not if one of its ligands is their like. Any other bond to one counts as another species, and so as another step. Whether such a layer would form, or last at a process's temperature, isn't tested here. Each reactant and product is at its lowest found, in a cell of its own with the whole layer. But Mo((CH3)3CN)2(N(CH3)2)2* was sought by landing the free molecule, so a lower form may lie behind a barrier. A path may pass through such a form, and the values still count from the given one.", "the_layer_alone_in_rev-vdW-DF2": {"copies_by_their_bonds": {"H to 3 Mo": 16}}, "search": "The learned potential PET-MAD began 18 scans and 40 guesses with the bonds half made, tried tops in 64 further arrangements of the spectators, and refined the lowest. DFT tried 2 of its lowest paths, and a lower one may exist. Moves between sites, of the spectators too, are taken to be faster than the step.", "known_errors": ["Against 15 barriers of small molecules on Ru, Rh, Ir and NiAl, derived from measurements (three are those of functionals that match molecular beams, one of them RPBE), the mean absolute error was 0.41 eV (46% of the mean size) in rev-vdW-DF2, 0.50 (55%) in r²SCAN+rVV10, 0.35 (39%) in optB88-vdW and 0.16 (18%) in RPBE. On average rev-vdW-DF2 put the 7 from the gas 0.56 eV (77%) too low, the 5 splittings on the surface 0.29 eV (31%) too low and the 3 recombinations 0.28 eV (22%) too high. In rev-vdW-DF2, 29 differences between them of over 0.2 eV (0.87 on average) were 58% off, and 86% had the right sign. So rev-vdW-DF2 missed our pass mark (0.2 eV and 25%, with differences under 50% off and 85% right in sign). RPBE met it. Trends between faces are barely tested. No measured case had a halogen, a precursor or a large ligand, or was on Mo or a silicide.", "In all 26 whole reactions that were checked against tabulated enthalpies (of metal halides, carbonyls and RuO₄), all four methods put the way from the gaseous precursor to the film too far uphill, by a mean 1.6 to 1.9 eV a molecule (47% to 57% of the mean size). Their spread doesn't show this error, and how it's shared among the steps is unknown.", "That check is of clean faces. Among spectators only two values were checked, water's binding among O on Ru and CO's barrier to burning among O on Rh (with 0.44 of a layer, against the measured 0.5), and the mean absolute error was 0.18 eV (20% of the mean size) in rev-vdW-DF2, 0.33 (37%) in r²SCAN+rVV10, 0.18 (21%) in optB88-vdW and 0.27 (30%) in RPBE. These are too few for a pass.", "A lower arrangement may exist. A fragment that is no step's reactant has seldom had such a start.", "Of 161 random states and tops on covered faces, a search twice as long from another seed found one lower by over 0.1 eV for 29 (18%), by 1.12 eV at most, and only a higher one for 25. It found one for 1 of the 2 that had none.", "In 14 random cases with no spin in the narrower cells, VASP's r²SCAN+rVV10 gave the saddles' heights over their two ends within 0.008 eV of this program's on average (1.0% of their mean size), and 0.04 eV at worst."], "outcome": "The top is a saddle that was converged on DFT's forces, with a negative curvature along its mode. DFT relaxations from its two sides gave the structures before and after it. Those could stop at 0.05 eV/Å, so either may be a shelf and no true minimum.", "top_above_the_reactants_eV": {"covered": {"rev-vdW-DF2": 0.39, "r²SCAN+rVV10": 0.43, "optB88-vdW": 0.47, "RPBE": 0.46, "range": "0.08 eV, 18% of their mean size (0.08 eV without RPBE)"}, "clean": {"rev-vdW-DF2": 0.42, "r²SCAN+rVV10": 0.45, "optB88-vdW": 0.49, "RPBE": 0.48}}, "top_above_the_free_molecule_eV": {"covered": {"rev-vdW-DF2": -3.77, "r²SCAN+rVV10": -4.37, "optB88-vdW": -3.73, "RPBE": 0.65, "range": "5.02 eV, 160% of their mean size (0.64 eV without RPBE)", "signs": "differ, but only by RPBE's"}, "clean": {"rev-vdW-DF2": -4.26, "r²SCAN+rVV10": -4.83, "optB88-vdW": -4.19, "RPBE": 0.05}}, "rise_of_the_top_from_the_clean_face_eV": {"rev-vdW-DF2": 0.49, "r²SCAN+rVV10": 0.45, "optB88-vdW": 0.46, "RPBE": 0.61, "range": "0.16 eV, 32% of their mean size (0.04 eV without RPBE)", "signs": "agree"}, "entrance": "PET-MAD pressed the molecule through the layer onto the slab and lifted it off in several ways, and DFT relaxed only the highest point of the lowest one or two, with the height of its centre held and springs that keep its bonds from stretching far, which can raise it. A point whose layer then moved by over 0.8 Å is passed over, so the easiest way in may be lower. It lay 2.8 Å from the slab, and at -0.58 eV against the free molecule in rev-vdW-DF2. So no clear barrier over the gas was seen, but the potential may hide one further in.", "rates": {"about": "By transition-state theory, at kT/h over the highest in free energy of the top and the two sides, with no tunnelling, diffusion or count of equivalent paths. Where two fragments meet, a constant is per site, and is to be multiplied by both coverages. The adsorbate's atoms vibrate harmonically on a rigid slab, with imaginary modes and those under 50 cm⁻¹ raised to that, which understates the entropy of what is loosely bound. They leave out the layer's own vibrations and the entropy of its arrangements. The products apart have no energy here, so no rise to them is counted.", "°C": [200, 300, 400], "forward": {"rev-vdW-DF2_zero_point_change_to_the_top_eV": -0.15, "rev-vdW-DF2_prefactor_over_the_top_at_300_°C_per_s": "6.6e+12", "log10_rate_constant_per_s": {"rev-vdW-DF2": [10.1, 10.7, 11.0], "r²SCAN+rVV10": [9.8, 10.4, 10.8], "optB88-vdW": [9.3, 10.0, 10.4], "RPBE": [9.4, 10.1, 10.5], "range": [0.8, 0.7, 0.6], "range_without_RPBE": [0.8, 0.7, 0.6]}}, "from_the_gas": {"about": "Of an ideal gas that is trapped at every collision, and then either leaves or takes this step, on 15 sites a nm². It assumes a free way to where the path begins, which may be a ready hole in the layer, so the real chance may be orders of magnitude lower.", "collisions_per_site_and_s_at_10_Pa": [4500.0, 4100.0, 3700.0], "log10_chance_per_collision_if_the_way_in_is_free": {"rev-vdW-DF2": [0.0, 0.0, 0.0], "r²SCAN+rVV10": [0.0, 0.0, 0.0], "optB88-vdW": [0.0, 0.0, 0.0], "RPBE": [-17.4, -16.4, -15.6], "range": [17.4, 16.4, 15.6], "range_without_RPBE": [0.0, 0.0, 0.0]}}}, "in_rev-vdW-DF2": {"apart": {"Mo((CH3)3CN)2(N(CH3)2)2*": "Mo to 4 Mo; N to 1 Mo (×4)", "H*": "H to 3 Mo"}, "along_the_path": {"before": {"eV_against_the_top_on_the_structures_mesh": -0.39, "parting_C35–H37_Å": 1.12, "bonded": "Mo to 4 Mo; N to 1 Mo (×4)"}, "top": {"eV_against_the_top_on_the_structures_mesh": 0.0, "parting_C35–H37_Å": 1.6, "bonded": "Mo to 4 Mo; N to 1 Mo (×4); C to 1 Mo; H to 2 Mo"}, "after": {"eV_against_the_top_on_the_structures_mesh": -0.67, "parting_C35–H37_Å": 2.43, "bonded": "Mo to 4 Mo; N to 1 Mo (×4); C to 2 Mo; H to 3 Mo"}}, "at_the_top": {"bonds_to_the_slab_Å": {"Mo1–Mo(s)": [2.66, 2.67, 2.78, 2.81], "N15–Mo(s)": [1.97], "N29–Mo(s)": [1.97], "N34–Mo(s)": [2.23], "C35–Mo(s)": [2.44], "H37–Mo(s)": [1.85, 2.04], "N43–Mo(s)": [2.23]}, "own_bonds_Å": {"C2–C6": 1.54, "C6–C7": 1.54, "C6–C11": 1.54, "Mo1–N15": 2.07, "C6–N15": 1.49, "C16–C20": 1.54, "C20–C21": 1.54, "C20–C25": 1.54, "Mo1–N29": 2.08, "C20–N29": 1.5, "Mo1–N34": 2.2, "C30–N34": 1.46, "N34–C35": 1.42, "Mo1–N43": 2.17, "C39–N43": 1.47, "N43–C44": 1.46}, "bader_charge_e": -1.67, "bader_charges_e": {"Mo1": 1.18, "C2": 0.02, "C6": 0.35, "C7": 0.01, "C11": 0.02, "N15": -1.11, "C16": 0.01, "C20": 0.34, "C21": 0.02, "C25": 0.01, "N29": -1.11, "C30": 0.29, "N34": -1.12, "C35": 0.18, "C39": 0.3, "N43": -1.1, "C44": 0.28}, "work_function_eV": {"the_layer_alone": 4.84, "with_it": 3.62}, "wavenumbers_cm-1": "912i 65 70 78 84 96 107 119 130 137 145 169 180 189 190 194 199 209 217 226 240 249 251 262 263 273 276 284 288 295 299 319 339 348 353 372 377 405 406 434 464 496 500 511 520 522 538 543 553 683 764 770 823 883 884 886 889 899 910 913 925 936 966 993 995 996 999 1002 1009 1061 1076 1099 1112 1115 1137 1140 1168 1170 1172 1176 1188 1190 1203 1326 1327 1330 1333 1358 1360 1361 1367 1391 1393 1401 1403 1407 1408 1415 1417 1420 1422 1429 1433 1435 1438 1442 1449 1454 1465 1472 1477 1516 2815 2842 2868 2883 2888 2890 2916 2922 2923 2926 2926 2929 2930 2937 2941 2984 2986 2988 2992 2995 2995 2998 3000 3003 3033 3061 3066 3073 3118", "to_the_nearest_spectators_Å": ["H41–H(l) 2.07", "H13–H(l) 2.18", "H18–H(l) 2.21"], "structure_Å": "Mo1 0.00 0.00 2.11; C2 -2.36 3.26 3.59; H3 -2.98 3.59 4.43; H4 -2.80 3.67 2.67; H5 -1.36 3.70 3.73; C6 -2.34 1.72 3.54; C7 -1.57 1.18 4.76; H8 -1.58 0.08 4.78; H9 -2.04 1.53 5.70; H10 -0.53 1.52 4.76; C11 -3.81 1.28 3.62; H12 -3.93 0.21 3.81; H13 -4.35 1.53 2.69; H14 -4.31 1.82 4.44; N15 -1.67 1.21 2.31; C16 3.89 -1.19 3.54; H17 4.03 -0.11 3.68; H18 4.39 -1.51 2.61; H19 4.40 -1.69 4.37; C20 2.40 -1.62 3.52; C21 2.43 -3.16 3.67; H22 1.45 -3.60 3.86; H23 3.08 -3.43 4.52; H24 2.86 -3.61 2.77; C25 1.69 -0.98 4.73; H26 2.17 -1.27 5.67; H27 0.64 -1.28 4.78; H28 1.74 0.12 4.66; N29 1.70 -1.19 2.28; C30 0.89 3.04 2.68; H31 0.86 3.03 3.78; H32 -0.13 3.28 2.32; H33 1.59 3.85 2.38; N34 1.33 1.76 2.14; C35 2.74 1.65 2.25; H36 3.18 2.27 3.04; H37 3.49 2.66 1.26; H38 3.07 0.62 2.30; C39 -0.75 -2.95 2.86; H40 0.21 -3.23 2.42; H41 -1.45 -3.80 2.76; H42 -0.61 -2.78 3.95; N43 -1.28 -1.75 2.21; C44 -2.68 -1.66 2.65; H45 -2.76 -1.52 3.75; H46 -3.18 -0.79 2.18; H47 -3.22 -2.60 2.41; Mo(s) -1.76 1.23 0.34; Mo(s) -0.99 -1.37 0.04; Mo(s) 0.91 1.32 -0.01; Mo(s) 1.74 -1.29 0.31; Mo(s) 3.62 1.32 -0.01; Mo(s) 2.75 3.90 -0.17; H(l) -1.53 -4.82 0.97; H(l) -4.17 2.92 1.02; H(l) 5.78 -2.19 1.03"}}, "notes": ["In RPBE the reactant lies above the free molecule at this structure, so barriers and rates from that state mean little there."], "run_times": ["a search for a fragment's layers with the learned potential PET-MAD (142 atoms): 2,122 s on 16 vCPUs (AMD EPYC).", "anneals by molecular dynamics, and relaxations with a learned potential, and not DFT (116 atoms): 119 s on one shared H100.", "relaxations with a learned potential, and not DFT (116 atoms): 2 s on one shared H100.", "rev-vdW-DF2 relaxation of a slab in our DFT code, 4 runs (116 atoms): 77 to 88 s each on 16 vCPUs (AMD EPYC).", "rev-vdW-DF2 single point on a slab in our DFT code, with a search for lower electronic states, 3 runs (116 to 163 atoms): 43 to 662 s each on 16 vCPUs (AMD EPYC).", "a search for a fragment's poses with the learned potential PET-MAD (147 atoms): 1,526 s on 16 vCPUs (AMD EPYC).", "a search for a step's saddles with the learned potential PET-MAD, 2 runs (147 to 163 atoms): 950 to 1,218 s each on 16 vCPUs (AMD EPYC).", "a search for a fragment's poses among spectators with the learned potential PET-MAD (163 atoms): 1,342 s on 16 vCPUs (AMD EPYC).", "rev-vdW-DF2 search for a saddle and its ends in our DFT code, with the learned potential PET-MAD choosing the steps (163 atoms): 1,550 s on 16 vCPUs (AMD EPYC).", "a run of our DFT code that needed more memory (116 atoms): 374 s on 16 vCPUs (AMD EPYC).", "rev-vdW-DF2 single point on a slab in our DFT code, with a search for lower electronic states (116 atoms): 253 s on 32 vCPUs (AMD EPYC).", "r²SCAN+rVV10 single point on a slab in our DFT code, with a search for lower electronic states, 2 runs (116 to 163 atoms): 295 to 367 s each on 16 vCPUs (AMD EPYC).", "optB88-vdW single point on a slab in our DFT code, with a search for lower electronic states, 2 runs (116 to 163 atoms): 85 to 110 s each on 16 vCPUs (AMD EPYC).", "RPBE single point on a slab in our DFT code, with a search for lower electronic states, 2 runs (116 to 163 atoms): 61 to 114 s each on 16 vCPUs (AMD EPYC).", "rev-vdW-DF2 force constants of an adsorbate by finite differences in our DFT code, 8 runs (163 atoms): 1,087 to 1,619 s each on 16 vCPUs (AMD EPYC)."]}